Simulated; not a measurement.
{"subject": "A step of wet etching: the Si–N bond of SiH(OH)₂–NHSiH₃, attacked in water by H₂F₃⁻, with 3 further water molecules", "context": "The cluster is a free molecule that stands for one site of silicon nitride, with no lattice to hold it. The etchant is met in concentrated HF. Clusters and etchants are crossed systematically, so this needn't be a workable etch, and one step's rate isn't a film's etch rate.", "cluster_smiles": "O[SiH:1](O)[NH:2][SiH3]", "etchant_smiles": "[F-:3].F.F", "numbered_atoms": "1 is the centre, 2 leaves it, and 3 or an atom like it attacks. Protons on N, O, S and halogens are free to move, so the names are of the starting forms.", "total_charge": -1, "method": {"search": "A learned potential (OrbMol-v2), with a correction for the solvent that we fitted to DFT, searched at random for the complexes, intermediates and saddles, with protons passing directly or by way of the other molecules. It kept only paths on which the named etchant breaks the named bond, though a water may bind the centre too, and which leave the cluster's other bonds whole. So an attack by another of the molecules, on another bond or on a capping group may be faster. Most of that search ran on a quicker network that we taught to copy the potential, which then refined the lowest. All structures are closed shells, so no path by way of radicals, or of the solid's own electrons and holes, was searched.", "structures_and_vibrations": "B3LYP-D4 in PySCF, in a C-PCM continuum of water with SMD's radii (but at least 2 Å for metals), then converged the lowest candidates, followed each saddle downhill to both its ends by relaxations in short steps, and gave the vibrations, by differences of its forces. Its basis is def2-SVP on H to F, and def2-TZVP on heavier atoms without the main groups' f functions, with diffuse functions on N, chalcogens and halogens. Every structure, vibration and energy here is from DFT or beyond. ", "energies": "Final energies are single points by PySCF, in the def2-TZVPD basis with density fitting, in SMD's continuum of water at 25 °C, with SMD18's radii for Br and I and at least 2 Å for each metal. Elements past Kr have def2's scalar-relativistic core potentials, and there is no other relativity, no spin–orbit coupling and no counterpoise correction. The second continuum is C-PCM, with 1.2 times the van der Waals radii (1.32 Å for H, and at least 2.4 Å for metals) and no surface tensions. The values in a vacuum are on the same structures. There most ions with two or more negative charges don't bind their last electrons, which only the basis holds in. CCSD(T) is a composite estimate of its basis limit in a vacuum, with ωB97M-V's solvation energy added: Hartree–Fock in quadruple zeta, MP2's correlation extrapolated from triple and quadruple zeta (both by PySCF), and Psi4's DLPNO-CCSD(T) less its local MP2 in triple zeta, with its normal cut-offs, but for a tight one on pairs and looser ones on triples. The bases are jun-cc-pV(n+d)Z for H, B to F and Al to Cl, cc-pwCVnZ for the d block, and aug-cc-pwCVnZ less its highest diffuse shell for the heavier p block, with core potentials from Cu on. The d block's outer cores and the heavier p block's d shells are correlated, and other cores are frozen. On 14 small reactions of ours, the local approximation was 0.014 eV (0.6% of their mean size) from canonical CCSD(T) on average, and at most 0.04 eV (3%), and bound every complex a little too weakly.", "charges_and_bond_orders": "Charges, Wiberg's bond orders (both in intrinsic atomic orbitals) and frontier levels are ωB97M-V's in SMD. Atoms are numbered by their lines in that point's own structure, and angles are in degrees.", "free_energies": "A free energy adds to each method's energy the zero-point and thermal terms of a rigid rotor and harmonic oscillator, with Grimme's free-rotor entropy for soft modes, at 1 mol/L. Each state is the lowest arrangement that was found for it, with no symmetry number or entropy of conformers, so values are for one bond. Changes of conformer and of hydrogen bonds, the moves of protons away from an intermediate's centre or within the reactants' and products' complexes, and a metal's uptake of water are all taken to be fast.", "barriers_and_rates": "The barrier is the largest rise in free energy along the path, from the separate reactants, their complex, or any intermediate that is reached before that rise's top. B3LYP-D4, with estimated thermal terms, judges which minima off the path are so reached. But where such a minimum seemed deep enough to raise the barrier, and its way in lay within about 30 kJ/mol of that top, ωB97M-V at 25 °C settles it for all methods. Every method's barrier is along the path that is lowest by ωB97M-V, which needn't be its own lowest. Rates are Eyring's, with no tunnelling or recrossing. The continuum is that of pure water at 25 °C at every temperature, which is a rough stand-in for a hot or concentrated bath, and its own entropy is counted in the energy. Bringing molecules together costs a gas's entropy here, so a barrier from the separate reactants probably grows too fast with temperature, by roughly 15 kJ/mol in 100 K, and these rates give no reliable activation energy."}, "known_errors": "These calculations missed their check against measurements, in every method. On 31 measured rates of molecules in water, ωB97M-V's barriers are 13 kJ/mol (17%) off on average, which is over a hundredfold in rate. It orders 49 of 53 clearly different pairs of molecules' rates rightly, but its differences are about as far off as the measured ones are large. Against 19 etch rates of Si, Ge and their compounds, each taken as one site's barrier, it's 27 kJ/mol (30%) off, and orders only 16 of 21 clear pairs rightly, so it doesn't predict selectivities. Its 22 activation energies are 30 kJ/mol (51%) too low on average. No molecule tested an oxidation, fluoride's attack on Si, or any bond of Si or Ge but Si–O, and nothing tested HfO₂, ZrO₂, a low-k film or any III–V compound but AlN. For Si–N bonds, ωB97M-V's barriers are 38 kJ/mol (40%) too low on average against six etch rates of silicon nitride, and they wrongly make it faster than silica in dilute HF. In our own tests, three new searches in place of the one, with an earlier and less thorough way of following them up, moved 102 barriers by 4 kJ/mol (6%) on average, 13 of them by over 10, and by at most 26. Converging and vibrating the structures again in a triple-zeta basis on every atom moved 21 smaller cases' barriers by 1.2 kJ/mol (1.4%) on average, and by at most 4. The forces leave out the grid's response. Adding it, on a finer grid, moved 34 structures' free energies by 0.3 kJ/mol on average (0.4% of a typical barrier), and by at most 3.", "separate_reactants": {"about": "The zero of every level is the cluster alone at 1 mol/L, and the etchant together with its waters at 1 mol/L, each in the continuum.", "cluster": {"centre": "Si2", "centre's_charge": 1.65, "centre's_neighbours": [{"atoms": "Si2–N4", "group": "NH(Si), which leaves", "length_ang": 1.708, "bond_order": 0.79, "charge": -1.21, "hydrogen_bonds_accepted": 0}, {"atoms": "Si2–O1", "group": "OH", "length_ang": 1.649, "bond_order": 0.76, "charge": -0.91, "hydrogen_bonds_accepted": 0, "angle_from_the_leaving_atom": 112}, {"atoms": "Si2–O3", "group": "OH", "length_ang": 1.65, "bond_order": 0.73, "charge": -0.92, "hydrogen_bonds_accepted": 0, "angle_from_the_leaving_atom": 103}, {"atoms": "Si2–H7", "group": "H", "length_ang": 1.475, "bond_order": 0.84, "charge": -0.22, "angle_from_the_leaving_atom": 116}], "highest_filled_eV": -9.888, "lowest_empty_eV": 0.871}, "etchant_with_its_waters": {"molecules": "HF₂⁻ + HF + 3 H₂O", "highest_filled_eV": -11.493}}, "mechanism": "associative: the centre takes a new group, and the bond breaks afterwards", "lowest_path_found": [{"point": "the reactants' complex", "molecules": "Si₂H₇NO₂ + HF₂⁻ + HF + 3 H₂O", "free_energy_at_25_C_kJ_per_mol": {"ωB97M-V": 18.0, "PBE0-D3(BJ)": 13.7, "r²SCAN-D4": 8.4, "LC-ωPBE-D3(BJ)": 20.6, "ωB97M-V in C-PCM": 19.2}, "energy_without_thermal_terms_by_ωB97M-V_kJ_per_mol": -47.5, "centre": "Si2", "centre's_charge": 1.62, "centre's_neighbours": [{"atoms": "Si2–N4", "group": "NH(Si), which leaves", "length_ang": 1.711, "bond_order": 0.79, "charge": -1.2, "hydrogen_bonds_accepted": 0}, {"atoms": "Si2–O1", "group": "OH", "length_ang": 1.654, "bond_order": 0.74, "charge": -0.9, "hydrogen_bonds_accepted": 1, "angle_from_the_leaving_atom": 111}, {"atoms": "Si2–O3", "group": "OH", "length_ang": 1.646, "bond_order": 0.74, "charge": -0.91, "hydrogen_bonds_accepted": 1, "angle_from_the_leaving_atom": 104}, {"atoms": "Si2–H13", "group": "H", "length_ang": 1.476, "bond_order": 0.85, "charge": -0.21, "angle_from_the_leaving_atom": 115}]}, {"point": "saddle 1", "what": "Between the two ends of its descents, Si2–F6 forms and H19 moves from F6 to F7.", "unstable_mode_per_cm": "136i", "that_mode_mostly_changes": ["Si2–F6"], "free_energy_at_25_C_kJ_per_mol": {"ωB97M-V": 46.7, "PBE0-D3(BJ)": 47.7, "r²SCAN-D4": 38.2, "LC-ωPBE-D3(BJ)": 50.4, "ωB97M-V in C-PCM": 53.3}, "energy_without_thermal_terms_by_ωB97M-V_kJ_per_mol": -24.1, "centre": "Si2", "centre's_charge": 1.61, "centre's_neighbours": [{"atoms": "Si2–N4", "group": "NH₂(Si), which leaves", "length_ang": 1.893, "bond_order": 0.5, "charge": -0.96, "hydrogen_bonds_accepted": 0}, {"atoms": "Si2–O1", "group": "OH", "length_ang": 1.618, "bond_order": 0.84, "charge": -0.94, "hydrogen_bonds_accepted": 0, "angle_from_the_leaving_atom": 103}, {"atoms": "Si2–O3", "group": "OH", "length_ang": 1.624, "bond_order": 0.79, "charge": -0.93, "hydrogen_bonds_accepted": 0, "angle_from_the_leaving_atom": 95}, {"atoms": "Si2–F6", "group": "F", "length_ang": 2.382, "bond_order": 0.15, "charge": -0.61, "hydrogen_bonds_accepted": 1, "angle_from_the_leaving_atom": 170}, {"atoms": "Si2–H13", "group": "H", "length_ang": 1.462, "bond_order": 0.86, "charge": -0.19, "angle_from_the_leaving_atom": 98}], "other_changing_bonds": [{"atoms": "F6–H19", "length_ang": 1.155, "bond_order": 0.4}, {"atoms": "F7–H19", "length_ang": 1.128, "bond_order": 0.42}]}, {"point": "intermediate 1", "what": "an adduct", "molecules": "Si₂H₈NO₂F + HF₂⁻ + 3 H₂O", "free_energy_at_25_C_kJ_per_mol": {"ωB97M-V": -13.8, "PBE0-D3(BJ)": -4.4, "r²SCAN-D4": -18.2, "LC-ωPBE-D3(BJ)": -3.0, "ωB97M-V in C-PCM": -3.4}, "energy_without_thermal_terms_by_ωB97M-V_kJ_per_mol": -93.4, "centre": "Si2", "centre's_charge": 1.65, "centre's_neighbours": [{"atoms": "Si2–N4", "group": "NH₂(Si), which leaves", "length_ang": 2.157, "bond_order": 0.32, "charge": -0.95, "hydrogen_bonds_accepted": 0}, {"atoms": "Si2–O1", "group": "OH", "length_ang": 1.663, "bond_order": 0.72, "charge": -0.9, "hydrogen_bonds_accepted": 1, "angle_from_the_leaving_atom": 85}, {"atoms": "Si2–O3", "group": "OH", "length_ang": 1.652, "bond_order": 0.74, "charge": -0.94, "hydrogen_bonds_accepted": 0, "angle_from_the_leaving_atom": 89}, {"atoms": "Si2–F6", "group": "F", "length_ang": 1.697, "bond_order": 0.51, "charge": -0.65, "hydrogen_bonds_accepted": 0, "angle_from_the_leaving_atom": 174}, {"atoms": "Si2–H13", "group": "H", "length_ang": 1.473, "bond_order": 0.83, "charge": -0.23, "angle_from_the_leaving_atom": 82}]}, {"point": "saddle 2", "what": "Between the two ends of its descents, Si2–N4 breaks.", "unstable_mode_per_cm": "119i", "that_mode_mostly_changes": ["Si2–N4"], "free_energy_at_25_C_kJ_per_mol": {"ωB97M-V": -15.8, "PBE0-D3(BJ)": -4.3, "r²SCAN-D4": -18.6, "LC-ωPBE-D3(BJ)": -3.2, "ωB97M-V in C-PCM": -4.9}, "energy_without_thermal_terms_by_ωB97M-V_kJ_per_mol": -89.9, "note": "By ωB97M-V, with the thermal terms, it lies under a neighbouring minimum, and so is no barrier from that side.", "centre": "Si2", "centre's_charge": 1.66, "centre's_neighbours": [{"atoms": "Si2–N4", "group": "NH₂(Si), which leaves", "length_ang": 2.384, "bond_order": 0.23, "charge": -0.98, "hydrogen_bonds_accepted": 0}, {"atoms": "Si2–O1", "group": "OH", "length_ang": 1.643, "bond_order": 0.76, "charge": -0.91, "hydrogen_bonds_accepted": 1, "angle_from_the_leaving_atom": 87}, {"atoms": "Si2–O3", "group": "OH", "length_ang": 1.642, "bond_order": 0.75, "charge": -0.93, "hydrogen_bonds_accepted": 0, "angle_from_the_leaving_atom": 86}, {"atoms": "Si2–F6", "group": "F", "length_ang": 1.679, "bond_order": 0.52, "charge": -0.61, "hydrogen_bonds_accepted": 1, "angle_from_the_leaving_atom": 174}, {"atoms": "Si2–H13", "group": "H", "length_ang": 1.466, "bond_order": 0.84, "charge": -0.21, "angle_from_the_leaving_atom": 78}]}, {"point": "the products' complex", "molecules": "SiH₃O₂F + SiH₆N⁺ + 2 F⁻ + 3 H₂O", "free_energy_at_25_C_kJ_per_mol": {"ωB97M-V": -40.4, "PBE0-D3(BJ)": -39.2, "r²SCAN-D4": -49.9, "LC-ωPBE-D3(BJ)": -35.7, "ωB97M-V in C-PCM": -24.4}, "energy_without_thermal_terms_by_ωB97M-V_kJ_per_mol": -110.4, "centre": "Si2", "centre's_charge": 1.71, "centre's_neighbours": [{"atoms": "Si2–N4", "group": "NH₃(Si), which leaves", "length_ang": 4.005, "bond_order": 0, "charge": -0.81, "hydrogen_bonds_accepted": 0}, {"atoms": "Si2–O1", "group": "OH", "length_ang": 1.62, "bond_order": 0.81, "charge": -0.95, "hydrogen_bonds_accepted": 0}, {"atoms": "Si2–O3", "group": "OH", "length_ang": 1.613, "bond_order": 0.84, "charge": -0.96, "hydrogen_bonds_accepted": 0}, {"atoms": "Si2–F6", "group": "F", "length_ang": 1.636, "bond_order": 0.58, "charge": -0.6, "hydrogen_bonds_accepted": 0}, {"atoms": "Si2–H13", "group": "H", "length_ang": 1.467, "bond_order": 0.86, "charge": -0.21}]}], "barrier": {"at_25_C_kJ_per_mol": {"ωB97M-V": 46.7, "PBE0-D3(BJ)": 47.7, "r²SCAN-D4": 38.2, "LC-ωPBE-D3(BJ)": 50.4, "ωB97M-V in C-PCM": 53.3}, "range_over_the_methods_kJ_per_mol": 15.1, "that_range_as_percent_of_ωB97M-V's_barrier": 32, "by_ωB97M-V_it_runs": "from the separate reactants to saddle 1", "its_parts_by_ωB97M-V_kJ_per_mol": {"energy_in_a_vacuum": -1.7, "the_continuum": -22.4, "zero_point_energy": 14.6, "thermal_enthalpy": -2.5, "minus_T_times_entropy": 58.7}, "the_same_rise_by_the_structures'_B3LYP-D4_kJ_per_mol": 44.5}, "rates": [{"celsius": 25, "barrier_by_ωB97M-V_kJ_per_mol": 46.7, "log10_of_the_rate_per_second_with_1_mol_per_L_of_etchant": {"ωB97M-V": 4.6, "PBE0-D3(BJ)": 4.4, "r²SCAN-D4": 6.1, "LC-ωPBE-D3(BJ)": 4.0, "ωB97M-V in C-PCM": 3.5}, "log10_of_the_dilute_rate_constant_from_the_separate_reactants_by_ωB97M-V_L_per_mol_s": 4.6}, {"celsius": 80, "barrier_by_ωB97M-V_kJ_per_mol": 57.8, "log10_of_the_rate_per_second_with_1_mol_per_L_of_etchant": {"ωB97M-V": 4.3, "PBE0-D3(BJ)": 4.2, "r²SCAN-D4": 5.6, "LC-ωPBE-D3(BJ)": 3.8, "ωB97M-V in C-PCM": 3.4}}], "net_reaction": {"about": "That bond's reaction with the neutral reagent, between separate molecules in the continuum with no explicit water, each at 1 mol/L but for water, which is pure. Against eight measured equilibria, ωB97M-V's net reactions are 28 kJ/mol (109%) too favourable for the four in which HF replaces a borate's OH, and 6 (47%) off on average for the rest. Against the NBS tables (Wagman et al., J. Phys. Chem. Ref. Data 11, Suppl. 2, 1982), ωB97M-V in SMD hydrates a lone HF 14 kJ/mol (43%) too weakly, and a water 4 kJ/mol (16%) too strongly, which by itself makes the side with HF too high.", "smiles": "F + O[SiH](O)N[SiH3] >> N[SiH3] + O[SiH](O)F", "free_energy_at_25_C_kJ_per_mol": {"ωB97M-V": -73.5, "PBE0-D3(BJ)": -69.2, "r²SCAN-D4": -76.9, "LC-ωPBE-D3(BJ)": -69.1, "CCSD(T)": -72.3, "ωB97M-V in C-PCM": -74.9}, "energy_without_thermal_terms_by_ωB97M-V_kJ_per_mol": -65.8}, "other_saddles_or_held_points": {"about": "These are the structures' own B3LYP-D4 energies, with no thermal terms, above the reactants' complex. None is on the paths above.", "list": [{"between": ["an adduct", "an adduct"], "is_a_saddle": true, "energy_kJ_per_mol": 22.5, "changing_bonds_ang": ["O–H 1.27", "F–H 1.47", "F–H 1.15", "O–H 1.21", "O–H 1.02", "O–H 1.16"]}, {"between": ["intermediate 1", "an adduct"], "is_a_saddle": true, "energy_kJ_per_mol": 35.2, "changing_bonds_ang": ["N–H 1.36", "O–H 1.17"]}, {"between": ["intermediate 1", "an adduct"], "is_a_saddle": true, "energy_kJ_per_mol": 35.9, "changing_bonds_ang": ["O–H 1.31", "N–H 1.33", "F–H 1.07", "O–H 1.19"]}, {"between": ["the reactants' complex", "an adduct"], "is_a_saddle": true, "energy_kJ_per_mol": 38.8, "changing_bonds_ang": ["Si–F 2.14"]}]}, "starts_in_the_search": 8768, "series": ["Si(OH)₂R–NHSiH₃, in which what changes is the group R on the centre", "SiH(OH)₂–NHSiH₃ with each etchant"], "structures_ang": {"the separate cluster": ["O 0.982 -0.563 -2.240", "Si -0.048 -0.750 -0.965", "O -1.412 0.172 -1.075", "N 0.648 -0.229 0.505", "Si -0.038 0.747 1.766", "H 1.426 0.293 -2.352", "H -0.391 -2.183 -1.034", "H -2.083 -0.057 -1.736", "H 1.610 -0.528 0.670", "H -1.376 0.244 2.165", "H -0.198 2.170 1.367", "H 0.881 0.684 2.928"], "the reactants' complex": ["O 1.360 -0.959 -0.319", "Si -0.132 -1.061 -1.026", "O -1.283 -0.234 -0.188", "N -0.128 -0.312 -2.564", "Si -1.196 0.913 -3.173", "F 0.900 1.023 3.210", "F -2.431 -1.471 1.772", "F -0.825 -2.578 2.960", "O 1.345 -1.196 2.435", "O -0.148 2.126 0.897", "O 2.238 1.584 -0.347", "H 1.786 -0.057 -0.370", "H -0.437 -2.504 -1.025", "H -1.743 -0.692 0.569", "H 0.646 -0.557 -3.183", "H -0.852 1.134 -4.598", "H -2.617 0.492 -3.072", "H -1.062 2.204 -2.448", "H -1.631 -2.040 2.380", "H -0.641 1.360 0.528", "H 1.389 -1.168 1.448", "H 1.095 0.051 2.874", "H 2.264 1.961 -1.240", "H 0.152 1.814 1.776", "H 0.553 -1.758 2.649", "H 1.398 1.924 0.055"], "saddle 1": ["O -0.720 -0.208 -1.717", "Si -1.208 -0.752 -0.274", "O -0.776 0.057 1.066", "N -0.050 -2.218 0.027", "Si -0.044 -2.923 1.700", "F -2.961 0.848 -0.476", "F -2.567 3.093 -0.609", "F 1.620 0.666 -1.947", "O 2.556 -1.289 -0.533", "O -0.503 2.681 1.066", "O 1.822 2.719 -0.380", "H 0.225 0.153 -1.829", "H -2.464 -1.500 -0.293", "H -0.742 1.062 1.086", "H -0.263 -2.950 -0.665", "H 0.427 -4.318 1.581", "H -1.430 -2.868 2.206", "H 0.879 -2.105 2.506", "H -2.770 1.985 -0.559", "H 0.331 2.759 0.536", "H 2.942 -0.917 0.273", "H 0.936 -1.910 -0.195", "H 1.941 3.504 -0.934", "H -1.220 2.978 0.462", "H 2.284 -0.500 -1.082", "H 1.757 1.952 -1.017"], "intermediate 1": ["O 0.611 -0.294 -1.534", "Si 1.595 0.559 -0.499", "O 1.549 0.197 1.112", "N -0.113 1.850 -0.238", "Si 0.089 3.119 0.995", "F 3.001 -0.338 -0.815", "F -0.685 -0.796 2.141", "F -2.387 0.363 1.130", "O -0.883 -2.905 0.357", "O -2.093 -0.956 -1.301", "O 1.104 -2.987 -1.552", "H 0.915 -1.223 -1.688", "H 2.229 1.820 -0.923", "H 0.700 -0.099 1.519", "H -0.284 2.247 -1.168", "H 1.478 3.621 0.918", "H -0.182 2.509 2.312", "H -0.857 4.232 0.743", "H -1.597 -0.186 1.638", "H -0.947 1.288 -0.018", "H -1.431 -2.379 -0.268", "H -0.707 -2.259 1.076", "H -1.172 -0.641 -1.448", "H -2.381 -0.459 -0.510", "H 0.477 -3.054 -0.789", "H 1.970 -3.227 -1.191"], "saddle 2": ["O 0.251 -0.483 -1.591", "Si 1.403 0.286 -0.708", "O 1.462 -0.030 0.903", "N -0.262 1.899 -0.153", "Si 0.314 3.020 1.080", "F 2.669 -0.711 -1.179", "F -0.794 -1.000 1.939", "F -2.532 0.201 1.055", "O -0.387 -2.866 -0.052", "O -2.425 -0.062 -1.636", "O 2.395 -3.371 -0.063", "H -0.704 -0.216 -1.603", "H 2.017 1.528 -1.185", "H 0.629 -0.310 1.353", "H -0.479 2.352 -1.045", "H 0.114 2.378 2.397", "H -0.425 4.308 1.040", "H 1.750 3.293 0.845", "H -1.710 -0.380 1.497", "H -1.117 1.421 0.153", "H -0.235 -2.186 -0.738", "H -0.577 -2.328 0.747", "H -2.808 -0.892 -1.958", "H -2.620 -0.046 -0.672", "H 1.418 -3.294 0.014", "H 2.654 -2.513 -0.442"], "the products' complex": ["O 2.674 0.370 0.763", "Si 1.988 1.005 2.086", "O 1.373 -0.036 3.154", "N -0.905 0.855 -0.680", "Si -1.939 0.989 -2.166", "F 0.775 1.979 1.579", "F 1.235 -0.694 -1.035", "F -0.432 -1.647 2.608", "O 1.077 -0.804 -3.672", "O -2.268 -0.258 1.457", "O 0.351 -2.832 0.351", "H -0.544 1.762 -0.355", "H 2.968 1.860 2.763", "H 0.631 -0.706 2.922", "H -1.434 0.443 0.141", "H -1.116 1.638 -3.202", "H -2.313 -0.392 -2.519", "H -3.108 1.807 -1.789", "H 1.136 0.116 -3.968", "H 2.127 -0.070 0.039", "H 0.680 -2.076 -0.186", "H 1.174 -0.756 -2.688", "H -2.552 0.426 2.082", "H -1.580 -0.796 1.949", "H 0.062 -2.418 1.200", "H -0.058 0.236 -0.833"]}, "run_times": ["search by a learned potential (OrbMol-v2) plus a model of solvation (26 atoms): 706 s on 32 vCPUs (AMD EPYC).", "convergence of saddles, with the descents to their ends, by B3LYP-D4 in C-PCM water, in PySCF, 6 runs (26 atoms): 350 to 702 s each on 8 vCPUs (AMD EPYC, Intel Xeon).", "relaxation of the lowest candidates by B3LYP-D4 in C-PCM water, in PySCF, 4 runs (26 atoms): 272 to 564 s each on 8 vCPUs (AMD EPYC, Intel Xeon).", "vibrations by B3LYP-D4 in C-PCM water, in PySCF, 6 runs (26 atoms): 638 to 982 s each on 16 vCPUs (AMD EPYC).", "def2-TZVPD single points in PySCF, in four functionals in SMD water, and in ωB97M-V also in C-PCM and a vacuum, 14 runs (2 to 26 atoms): 11 to 889 s each on 4 vCPUs (AMD EPYC).", "search by a learned potential (OrbMol-v2) plus a model of solvation, 2 runs (12 to 14 atoms): 86 to 416 s each on 16 vCPUs (AMD EPYC).", "relaxation of the lowest candidates by B3LYP-D4 in C-PCM water, in PySCF, 5 runs (2 to 14 atoms): 12 to 125 s each on 4 vCPUs (AMD EPYC).", "vibrations by B3LYP-D4 in C-PCM water, in PySCF, 5 runs (2 to 14 atoms): 7 to 187 s each on 4 vCPUs (AMD EPYC).", "search by a learned potential (OrbMol-v2) plus a model of solvation, 3 runs (2 to 7 atoms): 11 to 138 s each on 4 vCPUs (AMD EPYC)."]}